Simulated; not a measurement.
{"formula": "BaAg2SnSe2S2", "space_group": "C2", "property": "surface energy and band edges", "of": {"face": "(2 2 -1)", "terminations": ["half a plane of Ag, with Ba at 0.62 Å beneath it as cut", "half a plane of Ag, with Se at 0.89 Å beneath it as cut"]}, "method": {"name": "r²SCAN+rVV10 on a slab, with HSE06 for the band edges that are marked so", "program": "dft", "known_error": "We haven't tested such a face's values against measurement."}, "notes": ["The surface stress is rough: in our test on one face of a metal, it went from 0.8 to 1.9 N/m with the mesh and the thickness.", "The cut leaves half of one plane on each side, and a face that ends in a whole plane can have very different values.", "The cut breaks 2.9 Ag–S (2.47 to 2.80 Å), 2.9 Ag–Se (2.58 to 2.98 Å), 2.9 Ba–S (3.31 to 3.38 Å), 2.9 Ba–Se (3.37 Å) and 1.4 Sn–Se (2.53 Å) bonds per nm², besides 0.7 Ag–Ag (3.01 Å) contacts, for the two new faces together.", "The slab's two sides differ, so its energy and stress are their means, and any pair of numbers is in the order of the terminations.", "The slab is bare and stoichiometric. A learned potential (PET-OMat) chose its cut and starting positions, from which r²SCAN+rVV10 relaxed it, with its middle held. A reconstruction may have been missed.", "The values leave out spin–orbit coupling.", "The remaining notes are on the crystal's structure and ground state.", "r²SCAN+rVV10 puts Cu's and Ag's filled d levels too high, so such a compound's gap is typically 0.6 to 1.1 eV too narrow, and can close."], "caution": "Some of these results are doubtful; see the notes after them.", "values": {"mean_surface_energy_J_per_m2": 0.61, "ionisation_energy_eV": null, "electron_affinity_eV": null, "mean_tensile_surface_stress_averaged_over_directions_N_per_m": 0.6, "outer_atoms_move_out_from_slab_middle_A": [{"Ag": -0.48}, {"Ag": -1.19}]}, "structure": {"cell": {"a": 10.749, "b": 7.295, "c": 7, "beta": 130.13}, "sites": [["Ag", "4c", 0.183, 0, 0.1677], ["Ba", "2a", 0, 0.4966, 0], ["Sn", "2b", 0, 0.0166, 0.5], ["Se", "4c", 0.1719, 0.8072, 0.465], ["S", "4c", 0.1713, 0.2009, 0.8723]], "relaxed_in": "r²SCAN+rVV10", "starting_structure": "a calculated one from the Open Quantum Materials Database", "slab": {"atoms": 96, "thickness_A": 18.0, "surface_cell": {"a": 6.5, "b": 21.8, "gamma": 99.6}}}, "ground_state": {"method": "r²SCAN+rVV10", "program": "dft", "energy_above_hull_meV_per_atom": 4, "magnetic_order": "none"}, "notes_on_the_results": {"notes": ["Once relaxed, the slab seems to have an electric field inside, which tilts its levels from one face to the other. So its levels are unreliable, and aren't given as values.", "Relaxing forms new Ag–Se bonds of 2.64 Å in place of severed ones.", "It moves Ag atoms by up to 1.3 Å, so the values are of a face that has rearranged, and may no longer end as it was cut.", "The slab has no gap, because its faces have states of their own or charge passes between them. Moments or a larger reconstruction could open a gap and lower the energy.", "Another cut of this face gives 0.55 J/m², as the mean of its two sides."]}, "run_times": {"this_property": ["The learned potential PET-OMat, first guess at the structure, which DFT may not use (8 atoms): 12 s on 4 vCPUs (AMD EPYC).", "The learned potential PET-OMat, screening and relaxations of candidate slabs, 5 runs (at most 128 atoms): from 43 s (1 face) to 3.8 min (12 faces) on 16 vCPUs (AMD EPYC), summing to 8.3 min.", "r²SCAN+rVV10 single point, 21 runs: from 17 s (32 atoms, 6 k-points, cell with vacuum) to 8.6 min (96 atoms, 27 k-points, cell with vacuum) on 16 vCPUs, summing to 43 min.", "r²SCAN+rVV10 single point, 5 runs: from 24 s (8 atoms, 160 k-points) to 41 s (8 atoms, 200 k-points) on 4 vCPUs (AMD EPYC), summing to 2.9 min.", "r²SCAN+rVV10 relaxation in a fixed cell, 9 runs (cell with vacuum): from 38 s (24 atoms, 16 k-points, 6 steps) to 7.8 min (96 atoms, 12 k-points, 9 steps) on 16 vCPUs (AMD EPYC), summing to 22 min.", "r²SCAN+rVV10 single point with band energies, 3 runs (cell with vacuum): from 74 s (40 atoms, 20 k-points, bands at 16 k-points) to 2.0 min (48 atoms, 15 k-points, bands at 17 k-points) on 16 vCPUs (AMD EPYC), summing to 4.8 min.", "r²SCAN+rVV10 single point with band energies, 2 runs (8 atoms, bands at 1 k-point): 16 s (80 k-points) and 19 s (100 k-points) on 4 vCPUs (AMD EPYC).", "HSE06 single point with band energies (8 atoms, 80 k-points, bands at 1 k-point): 39 s on 16 vCPUs (AMD EPYC).", "HSE06 single point, 4 runs (cell with vacuum): from 78 s (24 atoms, 9 k-points) to 8.7 min (64 atoms, 4 k-points) on 16 vCPUs (AMD EPYC), summing to 14 min.", "Together these used 25 vCPU-hours.", "These runs were for 6 cuts of its faces together."]}}